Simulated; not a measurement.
{"formula": "Rb3TiCl4F2", "space_group": "I4/mmm", "property": "electric field gradients and quadrupole couplings", "method": {"name": "r²SCAN+U+rVV10 (U = 1.4 eV on Ti)", "program": "dft", "known_error": "In our tests on 74 crystals, none a known magnet or with a U, 83 quadrupole couplings lay typically 10% from the measured ones, but small ones can be far off, and in four salts with nearly degenerate d orbitals Fe's Mössbauer splittings were mostly 1.6 to 3 times too large."}, "notes": ["The gradients are for atoms at rest. Vzz is the tensor's principal value of largest size. A coupling is the size of eQVzz/h, for the isotope's tabulated quadrupole moment Q (Stone, IAEA, INDC(NDS)-0833, 2021). A site's number counts its element's sites in the structure's order.", "The gradients are those of the magnetic state, whose order, uneven filling of the orbitals or slight distortion can give a site a gradient or an asymmetry that the structure's symmetry forbids. Where it makes a site's atoms differ, the largest is given. An NQR line leaves out the hyperfine field of that order, which would split it.", "The remaining notes are on the crystal's structure and ground state.", "In our tests on five chlorides and bromides, the gap in r²SCAN with a U was up to 1.5 eV too narrow. We have tested no fluoride, whose gap may be several eV too narrow.", "r²SCAN+U+rVV10 can choose the wrong magnetic order, or give one to a crystal that really has none.", "A U can give moments to a compound with one d electron that really has none, as it does the metal SrVO₃, and VO₂, whose ions really pair."], "caution": "The crystal's structure or ground state is in some doubt; see the notes after the results.", "structure": {"cell": {"a": 7.837, "c": 8.944}, "sites": [["Rb", "2a", 0, 0, 0], ["Rb", "4d", 0, 0.5, 0.25], ["Ti", "2b", 0, 0, 0.5], ["Cl", "8h", 0.2756, 0.2756, 0], ["F", "4e", 0, 0, 0.2917]], "relaxed_in": "r²SCAN+U+rVV10 (U = 1.4 eV on Ti)", "starting_structure": "a calculated one, made by putting other elements into a structure from the Materials Project or the Crystallography Open Database and relaxing it with the learned potential PET-OMat"}, "values": {"sites": {"Rb1": {"Vzz_1e21_V_per_m2": -4.32, "asymmetry": 0.0, "isotope": "87Rb", "quadrupole_coupling_size_MHz": 14.0, "highest_NQR_line_MHz": 6.98}, "Rb2": {"Vzz_1e21_V_per_m2": 0.059, "asymmetry": 0.0, "isotope": "87Rb", "quadrupole_coupling_size_MHz": 0.191, "highest_NQR_line_MHz": 0.095}, "Ti": {"Vzz_1e21_V_per_m2": -3.23, "asymmetry": 0.0, "isotope": "49Ti", "quadrupole_coupling_size_MHz": 19.3, "highest_NQR_line_MHz": 4.14}, "Cl": {"Vzz_1e21_V_per_m2": 4.74, "asymmetry": 0.14, "Vzz_axis": "at right angles to c (towards a neighbouring Ti)", "isotope": "35Cl", "quadrupole_coupling_size_MHz": 9.36, "highest_NQR_line_MHz": 4.7}, "F": {"Vzz_1e21_V_per_m2": 2.34, "asymmetry": 0.0}}}, "ground_state": {"method": "r²SCAN+U+rVV10", "program": "dft", "energy_above_hull_meV_per_atom": 20, "magnetic_order": "antiferromagnetic", "kind_of_order_is_decided_in_this_method": false}, "notes_on_the_results": {"notes": ["Among the atoms of Cl, Vzz lies along 2 different directions.", "By Löwdin's projections, Cl's p orbital along the axis of Vzz holds 1.82 electrons, and the two across it 1.94 each on average. These counts move charge from anions to cations, so they compare only between sites with like neighbours, and to about 0.03 electron. In our tests an imbalance of under 0.2 electron followed the gradient poorly.", "The remaining notes are on the crystal's structure and ground state.", "The magnetic order is undecided, since the lowest states are too close to rank with confidence. The spins lie 7.1 Å or more apart and hardly couple, so they would be paramagnetic at all but the lowest temperatures.", "The gap depends on the order: in r²SCAN+U+rVV10 and on the same k-points, another state, with a net moment of 1.0 μB per formula unit, has a gap that is 0.06 eV narrower.", "The electrons with a U may settle in several states, and this is the lowest that a search found in this cell."]}, "run_times": {"this_property": ["r²SCAN+U+rVV10 single point with electric field gradients (20 atoms, 96 k-points, spin-polarised): 15 s on 16 vCPUs (AMD EPYC).", "r²SCAN+U+rVV10 single point (20 atoms, 96 k-points, spin-polarised): 28 s on 16 vCPUs (Intel Xeon).", "Together these used 11 vCPU-minutes."]}}